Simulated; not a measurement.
{"formula": "Sc5Co2Al4", "space_group": "Pbam", "property": "electric field gradients and quadrupole couplings", "method": {"name": "r²SCAN", "program": "dft", "known_error": "In our tests on 74 crystals, none a known magnet or with a U, 83 quadrupole couplings lay typically 10% from the measured ones, but small ones can be far off, and in four salts with nearly degenerate d orbitals Fe's Mössbauer splittings were mostly 1.6 to 3 times too large."}, "notes": ["The gradients are for atoms at rest. Vzz is the tensor's principal value of largest size. A coupling is the size of eQVzz/h, for the isotope's tabulated quadrupole moment Q (Stone, IAEA, INDC(NDS)-0833, 2021). A site's number counts its element's sites in the structure's order.", "The gradients are those of the magnetic state, whose order, uneven filling of the orbitals or slight distortion can give a site a gradient or an asymmetry that the structure's symmetry forbids. Where it makes a site's atoms differ, the largest is given. An NQR line leaves out the hyperfine field of that order, which would split it.", "The remaining notes are on the crystal's structure and ground state.", "r²SCAN puts the magnetic metals Cr, Fe and Co too low in energy beside many of their compounds, so one that has been made can seem unstable, most of all where that element is among its competing phases.", "r²SCAN can give a metal moments that are too large, or that the real one lacks, and can choose the wrong order."], "caution": "Some of these results are doubtful; see the notes after them.", "structure": {"cell": {"a": 7.307, "b": 16.67, "c": 3.206}, "sites": [["Sc", "2a", 0, 0, 0], ["Sc", "4g", 0.1221, 0.4165, 0], ["Sc", "4g", 0.2462, 0.2225, 0], ["Co", "4h", 0.0238, 0.3064, 0.5], ["Al", "4h", 0.067, 0.8478, 0.5], ["Al", "4h", 0.2077, 0.5743, 0.5]], "relaxed_in": "r²SCAN", "starting_structure": "a guess, made by putting other elements into another crystal's structure, and relaxing or resizing it with learned potentials"}, "values": {"sites": {"Sc1": {"Vzz_1e21_V_per_m2": 1.55, "asymmetry": 0.32, "isotope": "45Sc", "quadrupole_coupling_size_MHz": 8.27, "highest_NQR_line_MHz": 1.75}, "Sc2": {"Vzz_1e21_V_per_m2": 1.39, "asymmetry": 0.1, "isotope": "45Sc", "quadrupole_coupling_size_MHz": 7.39, "highest_NQR_line_MHz": 1.58}, "Sc3": {"Vzz_1e21_V_per_m2": 3.88, "asymmetry": 0.29, "isotope": "45Sc", "quadrupole_coupling_size_MHz": 20.6, "highest_NQR_line_MHz": 4.39}, "Co": {"Vzz_1e21_V_per_m2": 7.02, "asymmetry": 0.7, "isotope": "59Co", "quadrupole_coupling_size_MHz": 71.3, "highest_NQR_line_MHz": 14.5}, "Al1": {"Vzz_1e21_V_per_m2": -1.97, "asymmetry": 0.75, "Vzz_axis": "towards a neighbouring Co", "isotope": "27Al", "quadrupole_coupling_size_MHz": 6.98, "highest_NQR_line_MHz": 1.92}, "Al2": {"Vzz_1e21_V_per_m2": -2.41, "asymmetry": 0.42, "Vzz_axis": "towards a neighbouring Co", "isotope": "27Al", "quadrupole_coupling_size_MHz": 8.56, "highest_NQR_line_MHz": 2.48}}}, "ground_state": {"method": "r²SCAN", "program": "dft", "energy_above_hull_meV_per_atom": 10, "magnetic_order": "antiferromagnetic"}, "notes_on_the_results": {"notes": ["By Löwdin's projections, Al1's p orbital along the axis of Vzz holds 0.98 electrons, and the two across it 0.81 each on average; Al2's p orbital along the axis of Vzz holds 0.97 electrons, and the two across it 0.81 each on average. These counts move charge from anions to cations, so they compare only between sites with like neighbours, and to about 0.03 electron. In our tests an imbalance of under 0.2 electron followed the gradient poorly.", "At Sc1, Sc2, Sc3 and Co, a coarser mesh of k-points may change the gradient by up to a quarter, or by 0.04 × 10²¹ V/m² where it is small."]}, "run_times": {"this_property": ["r²SCAN single point with electric field gradients, 2 runs (22 atoms, spin-polarised): 87 s (220 k-points) and 2.7 min (504 k-points) on 16 vCPUs (AMD EPYC).", "r²SCAN single point (22 atoms, 220 k-points, spin-polarised): 2.0 min on 16 vCPUs (AMD EPYC).", "Together these used 98 vCPU-minutes."]}}